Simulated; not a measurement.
{"material": "amorphous SiO₂/largely crystalline HfO₂ with an oxide layer of 50% Ho and 50% Lu", "family": "dipole layers between amorphous silica and largely crystalline hafnia", "design": {"dopant": "Lu", "codopant": "Ho", "share": 50}, "added_cations_1e14_per_cm2": {"Ho": 3.63, "Lu": 3.63}, "method": "Learned potentials made this structure. NEP89 quenched the two films, and PET-MAD relaxed them, and then, with every mass set to 25 u, melted the middle of the stack at 5000 K, held it at 3200 K for 4.5 ps, cooled it to 1400 K in 9 ps and then to 100 K, and relaxed it. r²SCAN in our DFT code at 500 eV (PAW, Γ point, dipole correction) then relaxed it for up to 12 steps, towards 0.12 eV/Å. Atoms tagged 0 stayed where the potentials put them, and those tagged 2 moved as one body. The undoped stacks' and crystalline oxides' values were calculated beforehand in our DFT code, with the same PAW files. A threshold shift is the vacuum step of a blank, which is the same stack with a layer of HfO₂, less this stack's. The learned potential is poor for open 4f shells, so it melted Y in place of Ho, and only the DFT relaxation tells the two apart. There Ho is trivalent, with its 4f electrons held in the core, so their levels are left out of the gap.", "check_against_measurements": "This method missed its check: for six elements, differences between mean shifts were 0.32 V off, where 0.25 was allowed and predicting no change gives 0.44. That supports a large change's direction, and not its size. The other quantities are unchecked. No measured shift was compared for Ho. No measured shift was compared for Lu.", "limits": "There is no silicon channel, gate metal or fixed charge, and the layer was put at the interface by hand. The potentials have no explicit long-range electrostatics. PET-MAD's energies favour large dipoles more than r²SCAN's do, so it probably exaggerates differences between layers. The slab's free faces can set its gap. The melt's height is fixed by an assumed volume for each oxide, which the added thickness mostly repeats.", "note": "This is one small glass. Its step scatters from glass to glass by 0.6 to 1.2 V, depending on the layer, so only the mean of many is a prediction. A state's shares are as our DFT code divides it among the atoms, and another division would give other shares.", "caution": "Some of these results are doubtful; see the notes after them.", "zero_of_the_shifts": "The blank only adds HfO₂ to HfO₂, which should shift nothing, yet its vacuum step lies 0.26 ± 0.05 V from that of the stack with no layer, for an unknown cause. So the zero of these shifts is unsure by about that much, and those from the blank were mostly more negative than the measured ones. This layer's mean shift is negative from the blank and positive from the stack with no layer, so the calculation doesn't show which way it moves a threshold.", "threshold_shift_of_all_cells_V": {"mean": -0.219, "standard_error": 0.072, "cells": 128, "mean_from_the_stack_with_no_layer": 0.046}, "r2SCAN": {"vacuum_step_hafnia_less_silica_eV": -2.049, "slab_gap_eV": 3.91, "highest_filled_state_shares": {"O": 0.94, "Si": 0.03, "Hf": 0.0, "Ho": 0.0, "Lu": 0.03}, "lowest_empty_state_shares": {"O": 0.4, "Si": 0.0, "Hf": 0.6, "Ho": 0.0, "Lu": 0.0}, "threshold_shift_V": 1.133, "largest_force_left_eV_per_angstrom": 0.059, "dopants": {"Ho": {"effective_coordination_number": 4.48, "oxygen_bond_angstrom": 2.232, "share_of_its_oxygens_on_Si": 0.62, "share_of_its_oxygens_on_Hf": 0.38}, "Lu": {"effective_coordination_number": 5.45, "oxygen_bond_angstrom": 2.229, "share_of_its_oxygens_on_Si": 0.52, "share_of_its_oxygens_on_Hf": 0.62}}, "Si_O_Si_bridges": 39, "oxygens_on_one_Si": 18, "O_O_bonds": 0}, "structure_from_the_learned_potentials": {"cell_angstrom": [10.5, 10.5, 30.0], "elements": "O O O O O O O O O O Si O O Si O Si O Si Si Si O O Si O Si Si O O O O O O O O O Si Si Si Si O O O O Si Si Si Si O O O O O O Si O Si Si Si O Si Si O O O Si O O O O O O O O O Hf O O Hf O O O O Hf Hf O Hf Hf O O O O O O O Hf Hf Hf O O O Hf O O O O Hf O O O O O Hf Hf O O O O Hf O O O Hf Hf O O Hf Hf O O O Hf O Hf O O Hf Hf O Hf O Hf O O O O Ho Lu Lu O O O O Lu Ho O Lu O O O O O Ho O Ho", "tags": "11111101011001100110110011000111111010000000110010101101010001010100000021221212222211112112111112211221111222121222221121212211222221111121221111111111111111111111", "positions_angstrom": [[2.629, 6.917, 12.478], [10.011, 2.832, 20.737], [8.864, 9.943, 10.974], [1.109, 2.216, 12.007], [9.902, 3.805, 10.706], [1.909, 8.578, 14.899], [4.453, 9.65, 7.216], [8.511, 8.6, 13.258], [8.537, 1.467, 6.768], [9.073, 6.231, 11.667], [8.375, 5.628, 16.253], [7.376, 3.233, 5.455], [0.946, 4.693, 7.457], [5.101, 3.712, 13.556], [5.724, 0.21, 11.112], [6.876, 3.673, 9.378], [5.668, 2.308, 6.98], [5.954, 0.75, 12.644], [0.958, 3.368, 10.865], [7.638, 4.477, 6.496], [7.484, 4.711, 10.446], [6.987, 2.112, 9.845], [7.037, 1.801, 6.24], [3.736, 7.984, 9.275], [1.115, 0.604, 12.306], [10.124, 10.176, 9.983], [4.227, 7.091, 6.869], [0.634, 2.072, 7.048], [2.06, 8.692, 7.35], [0.954, 10.491, 10.817], [9.244, 1.416, 16.932], [3.939, 5.671, 10.565], [7.546, 0.57, 12.996], [1.697, 4.685, 11.4], [8.871, 4.0, 16.103], [10.15, 5.696, 7.48], [8.377, 2.788, 17.082], [1.544, 3.213, 7.786], [5.978, 0.838, 9.627], [6.539, 0.26, 5.863], [0.088, 8.867, 9.182], [5.784, 6.479, 8.845], [7.687, 3.846, 7.994], [4.573, 2.698, 8.106], [3.024, 5.467, 11.898], [4.792, 6.959, 10.077], [0.469, 8.68, 7.6], [9.09, 5.178, 6.355], [5.547, 7.512, 11.421], [5.279, 3.87, 9.02], [5.111, 10.368, 13.752], [10.352, 9.984, 6.824], [3.777, 4.408, 12.914], [8.76, 10.061, 12.599], [9.738, 0.863, 8.955], [2.638, 7.197, 15.53], [5.798, 6.813, 7.238], [9.087, 5.191, 10.455], [4.536, 1.378, 9.062], [9.944, 0.983, 7.354], [3.575, 8.362, 7.686], [6.281, 4.796, 13.601], [6.461, 5.6, 6.409], [10.224, 0.123, 13.125], [6.073, 9.755, 7.079], [3.122, 5.045, 17.219], [9.519, 5.755, 8.974], [6.605, 8.215, 6.927], [3.15, 3.108, 7.445], [6.627, 10.364, 8.495], [1.504, 2.949, 9.374], [10.481, 7.232, 7.083], [4.665, 1.46, 22.728], [2.757, 8.046, 20.25], [1.163, 8.181, 24.118], [1.16, 9.435, 22.534], [8.811, 3.168, 18.623], [6.412, 5.597, 23.017], [9.789, 8.094, 20.75], [1.165, 6.71, 22.73], [6.411, 4.222, 24.487], [8.159, 9.437, 22.535], [9.912, 5.598, 23.017], [4.665, 2.93, 24.119], [4.522, 0.104, 19.009], [1.242, 4.076, 20.404], [9.995, 1.531, 19.224], [1.146, 2.856, 18.625], [8.162, 6.713, 22.727], [6.394, 5.308, 20.924], [6.53, 2.83, 20.205], [1.166, 4.184, 22.538], [8.053, 8.182, 18.637], [2.878, 0.696, 16.917], [3.189, 6.502, 18.802], [1.076, 9.262, 20.387], [2.876, 1.37, 18.978], [2.914, 1.782, 24.545], [2.912, 4.223, 24.496], [2.946, 2.794, 20.513], [8.234, 4.059, 20.46], [9.908, 1.784, 24.545], [2.914, 7.034, 24.545], [2.811, 0.067, 20.818], [9.948, 9.113, 16.04], [6.501, 6.693, 19.243], [9.683, 6.134, 17.14], [6.412, 9.474, 24.493], [8.163, 1.465, 22.719], [4.663, 6.712, 22.726], [1.087, 0.26, 18.848], [9.91, 0.347, 23.018], [4.715, 3.903, 20.406], [6.411, 7.031, 24.544], [9.912, 7.033, 24.543], [4.669, 9.436, 22.532], [4.66, 4.185, 22.536], [2.912, 0.348, 23.017], [6.45, 8.065, 20.722], [8.201, 5.618, 19.233], [1.162, 1.46, 22.734], [4.571, 9.15, 20.406], [4.664, 8.181, 24.117], [9.913, 0.144, 20.841], [2.913, 9.474, 24.486], [8.163, 2.931, 24.114], [6.184, 1.236, 18.858], [6.359, 0.103, 20.776], [8.163, 4.189, 22.532], [6.417, 1.78, 24.542], [8.162, 8.182, 24.118], [9.911, 4.225, 24.489], [6.415, 0.345, 23.017], [3.022, 5.32, 20.73], [1.416, 6.115, 15.28], [9.89, 6.778, 19.187], [8.106, 9.326, 20.45], [0.565, 8.344, 18.611], [1.163, 2.933, 24.122], [4.814, 7.797, 18.815], [2.914, 5.595, 23.022], [9.908, 9.475, 24.49], [4.958, 5.279, 18.905], [8.186, 0.372, 18.99], [6.28, 0.146, 16.983], [10.251, 7.754, 14.417], [1.394, 9.479, 16.916], [5.155, 4.302, 16.887], [2.394, 10.477, 12.999], [8.496, 6.377, 14.826], [2.624, 7.644, 17.137], [4.722, 3.124, 15.098], [8.251, 9.842, 17.06], [1.016, 4.688, 16.91], [4.078, 7.235, 14.85], [3.539, 8.66, 13.201], [5.524, 2.313, 12.78], [6.893, 5.721, 16.949], [10.031, 5.361, 20.873], [4.547, 2.618, 18.477], [1.149, 5.619, 18.921], [7.229, 6.565, 12.735], [6.771, 2.675, 17.175], [4.68, 0.931, 15.697]]}, "structure_after_r2SCAN": {"cell_angstrom": [10.5, 10.5, 30.0], "elements": "O O O O O O O O O O Si O O Si O Si O Si Si Si O O Si O Si Si O O O O O O O O O Si Si Si Si O O O O Si Si Si Si O O O O O O Si O Si Si Si O Si Si O O O Si O O O O O O O O O Hf O O Hf O O O O Hf Hf O Hf Hf O O O O O O O Hf Hf Hf O O O Hf O O O O Hf O O O O O Hf Hf O O O O Hf O O O Hf Hf O O Hf Hf O O O Hf O Hf O O Hf Hf O Hf O Hf O O O O Ho Lu Lu O O O O Lu Ho O Lu O O O O O Ho O Ho", "tags": "11111101011001100110110011000111111010000000110010101101010001010100000021221212222211112112111112211221111222121222221121212211222221111121221111111111111111111111", "positions_angstrom": [[2.618, 7.011, 12.289], [10.275, 3.007, 20.277], [8.921, 9.966, 10.943], [1.106, 2.269, 11.992], [9.877, 3.824, 10.717], [2.108, 8.687, 14.5], [4.453, 9.65, 7.216], [8.504, 8.727, 13.219], [8.537, 1.467, 6.768], [9.06, 6.309, 11.604], [8.654, 5.733, 15.878], [7.376, 3.233, 5.455], [0.946, 4.693, 7.457], [5.145, 3.788, 13.383], [5.789, 0.173, 11.092], [6.876, 3.673, 9.378], [5.668, 2.308, 6.98], [6.106, 0.864, 12.539], [0.941, 3.408, 10.839], [7.638, 4.477, 6.496], [7.474, 4.721, 10.446], [6.986, 2.113, 9.85], [7.037, 1.801, 6.24], [3.736, 7.984, 9.275], [1.244, 0.654, 12.194], [10.172, 10.195, 9.954], [4.227, 7.091, 6.869], [0.634, 2.072, 7.048], [2.06, 8.692, 7.35], [1.033, 10.556, 10.711], [9.497, 1.541, 16.463], [3.934, 5.655, 10.474], [7.708, 0.766, 12.895], [1.657, 4.743, 11.365], [9.125, 4.126, 15.66], [10.15, 5.696, 7.48], [8.631, 2.91, 16.621], [1.544, 3.213, 7.786], [5.978, 0.838, 9.627], [6.539, 0.26, 5.863], [0.088, 8.867, 9.182], [5.784, 6.479, 8.845], [7.687, 3.846, 7.994], [4.573, 2.698, 8.106], [3.001, 5.526, 11.794], [4.778, 6.956, 10.042], [0.469, 8.68, 7.6], [9.09, 5.178, 6.355], [5.466, 7.574, 11.401], [5.279, 3.87, 9.02], [5.296, 10.451, 13.621], [10.352, 9.984, 6.824], [3.804, 4.483, 12.79], [8.849, 10.152, 12.546], [9.738, 0.863, 8.955], [2.863, 7.326, 15.111], [5.798, 6.813, 7.238], [9.071, 5.209, 10.442], [4.536, 1.378, 9.062], [9.944, 0.983, 7.354], [3.575, 8.362, 7.686], [6.294, 4.898, 13.6], [6.461, 5.6, 6.409], [10.383, 0.069, 13.03], [6.073, 9.755, 7.079], [3.378, 5.202, 16.787], [9.519, 5.755, 8.974], [6.605, 8.215, 6.927], [3.15, 3.108, 7.445], [6.627, 10.364, 8.495], [1.504, 2.949, 9.374], [10.481, 7.232, 7.083], [4.936, 1.651, 22.255], [3.035, 8.231, 19.806], [1.434, 8.372, 23.645], [1.431, 9.626, 22.061], [9.065, 3.313, 18.159], [6.682, 5.788, 22.544], [10.053, 8.267, 20.304], [1.436, 6.901, 22.257], [6.682, 4.413, 24.014], [8.43, 9.628, 22.062], [10.183, 5.79, 22.544], [4.935, 3.121, 23.646], [4.781, 0.264, 18.573], [1.508, 4.241, 19.939], [10.258, 1.685, 18.772], [1.413, 3.006, 18.177], [8.433, 6.904, 22.254], [6.641, 5.498, 20.462], [6.798, 3.022, 19.754], [1.436, 4.375, 22.065], [8.334, 8.334, 18.181], [3.053, 0.815, 16.552], [3.454, 6.656, 18.344], [1.341, 9.422, 19.936], [3.12, 1.524, 18.564], [3.185, 1.973, 24.072], [3.183, 4.414, 24.023], [3.209, 2.98, 20.073], [8.5, 4.213, 19.995], [10.178, 1.975, 24.072], [3.185, 7.225, 24.072], [3.067, 0.254, 20.367], [10.183, 9.158, 15.658], [6.772, 6.854, 18.775], [9.967, 6.23, 16.735], [6.683, 9.665, 24.02], [8.434, 1.656, 22.246], [4.933, 6.903, 22.253], [1.327, 0.406, 18.425], [10.181, 0.538, 22.545], [4.978, 4.081, 19.944], [6.682, 7.222, 24.071], [10.183, 7.224, 24.07], [4.939, 9.628, 22.06], [4.93, 4.376, 22.063], [3.183, 0.539, 22.544], [6.72, 8.252, 20.25], [8.473, 5.784, 18.817], [1.432, 1.651, 22.261], [4.84, 9.303, 19.942], [4.935, 8.372, 23.644], [10.173, 0.325, 20.392], [3.184, 9.666, 24.013], [8.433, 3.122, 23.641], [6.451, 1.394, 18.436], [6.637, 0.291, 20.321], [8.433, 4.38, 22.059], [6.688, 1.972, 24.069], [8.432, 8.373, 23.646], [10.182, 4.416, 24.016], [6.686, 0.536, 22.544], [3.293, 5.502, 20.268], [1.639, 6.241, 14.9], [10.171, 6.928, 18.743], [8.382, 9.487, 19.985], [0.862, 8.471, 18.186], [1.433, 3.124, 23.649], [5.077, 7.954, 18.362], [3.184, 5.786, 22.549], [10.178, 9.666, 24.017], [5.229, 5.437, 18.437], [8.461, 0.525, 18.54], [6.532, 0.287, 16.629], [10.482, 7.844, 14.016], [1.612, 9.606, 16.481], [5.433, 4.459, 16.443], [2.612, 10.61, 12.763], [8.741, 6.473, 14.46], [2.891, 7.797, 16.706], [4.749, 3.143, 14.865], [8.494, 9.972, 16.602], [1.292, 4.801, 16.476], [4.316, 7.382, 14.443], [3.787, 8.749, 12.789], [5.641, 2.426, 12.577], [7.182, 5.88, 16.574], [10.317, 5.54, 20.414], [4.808, 2.76, 18.039], [1.42, 5.762, 18.462], [7.275, 6.681, 12.708], [7.026, 2.822, 16.718], [4.856, 1.027, 15.458]]}, "notes_on_the_results": {"known_limit": "Where our DFT code holds a lanthanide's 4f shell in the core, it uses pslibrary's PAW files with an added f projector. That projector was set by agreement with VASP, so a repeat in VASP isn't wholly independent. "}, "run_times": ["melt and quench of 2 cells with the learned potential PET-MAD, 64 runs (164 atoms): 3,390 to 8,119 s each on 4 vCPUs (AMD EPYC).", "r²SCAN relaxation in our DFT code, 128 runs (164 atoms): 139 to 1,400 s each on 16 vCPUs (AMD EPYC, Intel Xeon).", "HSE06 single point in our DFT code, 4 runs (164 atoms): 642 to 1,086 s each on 16 vCPUs (AMD EPYC, Intel Xeon)."]}